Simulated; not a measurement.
{"title": "On amorphous AlOF, one Al atom takes 3 NMe₂ in exchange for the surface's halide", "sort": "ligand exchange", "process": "A model of a step in thermal atomic layer etching. Materials and reagents are varied systematically, so this pair needn't be a known or workable etch.", "surface": "amorphous AlOF. The reacting atom is one of the top Al atoms, chosen for its bonds to F. As prepared it has 4 F and 2 O as neighbours, of which 1 F is terminal. But the starting surface here is a rebuilt form that a search found, 0.21 eV below the prepared one in r²SCAN+rVV10, in which the Al atom has 4 F and 2 O as neighbours. An O and an F have also traded sites about 5 Å from that atom, which gives 0.05 eV of that gain.", "notation": "Each energy is that of its equation's right side less the left, so it's negative where energy is released. What isn't in square brackets is a gas. NMe₂ is dimethylamide.", "series": [{"series": "On fluorides and fluorinated surfaces, a metal atom takes 3 NMe₂ in exchange for the surface's halide", "what_changes": "the surface", "here": "amorphous AlOF"}, {"series": "On amorphous AlOF, one Al atom takes 3 of an anionic ligand in exchange for the surface's halide", "what_changes": "the ligand", "here": "NMe₂"}, {"series": "On amorphous AlOF, one Al atom takes one NMe₂ after another", "what_changes": "their number", "here": 3}, {"series": "On fluorides and fluorinated surfaces, a metal atom takes as many NMe₂ as its valence", "what_changes": "the surface", "here": "amorphous AlOF"}], "method": {"slab": "The slab is the lowest of 16 melts that were quenched within about 25 ps by the learned potential PET-MAD with D3(BJ). Both its sides were relaxed in r²SCAN+rVV10 before its lowest atoms were held. For this record DFT relaxed all but the 50 held atoms of the slab's 108 (Al₃₆O₃₆F₃₆), in a periodic cell of 11.80 by 11.80 Å at 90° (1.39 nm²) that is 30 Å high.", "dft": "Plane-wave PAW DFT in our DFT code, with a cutoff of 570 eV (around which the plane waves fade out), the Γ point alone, Gaussian smearing of 0.02 eV and a dipole correction. Each gas is one molecule in a box, at the same cutoff. Structures were converged on r²SCAN+rVV10's own forces, to 0.03 eV/Å unless a doubt says otherwise, by our optimiser, in which a learned potential only chooses the next point. Each energy is then a single point with a search for lower electronic states, magnetic ones included. The values in HSE06-D3(BJ), rev-vdW-DF2, RPBE and ωB97M-V are such single points on r²SCAN+rVV10's structures, and not those methods' own minima or saddles. RPBE has no dispersion term, so can put a state that dispersion binds, as it does a large adsorbed molecule, far too high.", "search": "Each changed surface was searched with the potential PET-MAD-S 1.6, learned from r²SCAN without spin, with D3(BJ) added, in 432 to 672 relaxations from random starts, short hot dynamics, ligands placed anew and hops of anions. Only forms in which every ligand is whole and bonded to the reacting atom, and no other metal atom has moved by over 1.6 Å, were counted. Those counts include a deeper search, from new starts and with more moves of anions, for the starting surface, the surface with 2 NMe₂ on its Al atom and 2 F fewer, the surface with 3 NMe₂ on its Al atom and 3 F fewer and the surface without its Al atom and 3 F. The prepared surface stays the start unless DFT puts another form over 0.1 eV lower. A further search began from a form of the state before that DFT had relaxed. The vacancy was also searched without the limit on moves. More starts were then made from these states' forms and their relatives' (with other ligands, or more or fewer, on this slab or a like one), and most were first relaxed and ranked with a second learned potential. Such a start led DFT to the given form of [the starting surface], [the surface with 3 NMe₂ on its Al atom and 3 F fewer], [the surface without its Al atom and 3 F] and [the surface without its Al atom and 3 F, with its other metal atoms free to change sites]. This record's counts and times leave out that ranking, and the starts that weren't kept. Molecules' shapes and spins were searched with the learned potential OrbMol-v2. DFT relaxed the lowest one or few of each, and its own lowest is given. A lower form may exist."}, "known_errors": ["This sort missed our check against the temperatures at which chlorosilanes and TiCl₄ begin to etch fluoride powders, which tests only an order. Over 17 cases, the energy of an atom's whole removal from one flat face in r²SCAN+rVV10 put 28 of 38 like pairs (74%) in the measured order, where the mark was 75% and chance gives 50%. Those cases rest on seven slabs, and no other ligand or sort of surface was tested.", "A search with twice the effort and another seed led DFT to a form of one of the changed surfaces over 0.1 eV lower in 11 of 46 repeated cases (by up to 1.33 eV). Those repeats were made without any deeper search. On halides, slabs with 1.5 to 2.1 times the atoms changed 12 cases' energies by 0.076 eV on average (2.1% of their mean size), and by at most 0.22. VASP, on the same structures and where it found the same total moments, changed 26 cases' energies by 0.035 eV on average (1.3% of their mean size), and by at most 0.18. A finer k-mesh changed 24 cases' energies by 0.007 eV on average (0.2% of their mean size), and by at most 0.08.", "With two or more ligands on the atom, one search alone can miss a far lower form. ", "Molecules and crystals passed our check of the changes between like cases, against measured or tabulated enthalpies, which include the vibrations that these energies lack. r²SCAN+rVV10's mean errors, with their shares of the enthalpies' mean size, were 0.17 eV (5%) for 19 sublimations of halides, 0.10 eV (9%) for 13 gaseous dimers and adducts, 0.31 eV (33%) for 9 gas reactions that each exchange two to four F for Cl (half of it from InF₃ alone) and 0.33 eV (35%) for 4 reactions that form gaseous acetylacetonates. In the first two groups its values mostly lie above the enthalpies. On r²SCAN+rVV10's structures the four shares were 4, 8, 50 and 52% in HSE06-D3(BJ); 11, 10, 39 and 46% in rev-vdW-DF2; 43, 42, 41 and 53% in RPBE; 4, 5, 35 and 24% in ωB97M-V.", "Energies are electronic ones, extrapolated to no smearing, with no zero-point, thermal or entropy terms and no spin–orbit coupling. They hold for this slab and coverage, and the slab's size wasn't varied for this case.", "These are differences between minima. No barrier was calculated, nor any decomposition of the ligands, and each gas is the one written molecule, though some would condense or form larger ones."], "doubts": ["An amorphous surface has many unlike sites, and this is one site of one small model."], "values": [{"quantity": "energy to take up the last ligand from its acid", "definition": "[the surface with 2 NMe₂ on its Al atom and 2 F fewer] + HNMe₂ → [the surface with 3 NMe₂ on its Al atom and 3 F fewer] + HF", "eV": {"r²SCAN+rVV10": 2.93, "HSE06-D3(BJ)": 2.72, "rev-vdW-DF2": 2.84, "RPBE": 2.76, "ωB97M-V": 2.9}, "agreement": "The 4 methods with dispersion agree on the sign, and span 0.21 eV, or 7% of r²SCAN+rVV10's value. RPBE, without dispersion, has the same sign as r²SCAN+rVV10."}, {"quantity": "energy for the atom to leave with its ligands", "definition": "[the surface with 3 NMe₂ on its Al atom and 3 F fewer] → [the surface without its Al atom and 3 F] + Al(NMe₂)₃", "eV": {"r²SCAN+rVV10": 4.03, "HSE06-D3(BJ)": 3.94, "rev-vdW-DF2": 3.19, "RPBE": 0.77, "ωB97M-V": 4.01}, "agreement": "The 4 methods with dispersion agree on the sign, and span 0.84 eV, or 21% of r²SCAN+rVV10's value. RPBE, without dispersion, has the same sign as r²SCAN+rVV10."}, {"quantity": "energy for the atom to leave as its plain halide", "definition": "[the starting surface] → [the surface without its Al atom and 3 F] + AlF₃", "eV": {"r²SCAN+rVV10": 5.57, "HSE06-D3(BJ)": 5.24, "rev-vdW-DF2": 4.59, "RPBE": 2.79, "ωB97M-V": 5.41}, "agreement": "The 4 methods with dispersion agree on the sign, and span 0.98 eV, or 18% of r²SCAN+rVV10's value. RPBE, without dispersion, has the same sign as r²SCAN+rVV10."}, {"quantity": "energy of the whole removal from this site", "definition": "[the starting surface] + 3 HNMe₂ → [the surface without its Al atom and 3 F] + Al(NMe₂)₃ + 3 HF", "eV": {"r²SCAN+rVV10": 8.74, "HSE06-D3(BJ)": 8.22, "rev-vdW-DF2": 7.61, "RPBE": 6.18, "ωB97M-V": 8.49}, "agreement": "The 4 methods with dispersion agree on the sign, and span 1.13 eV, or 13% of r²SCAN+rVV10's value. RPBE, without dispersion, has the same sign as r²SCAN+rVV10."}, {"quantity": "energy of the vacancy's healing", "definition": "[the surface without its Al atom and 3 F] → [the surface without its Al atom and 3 F, with its other metal atoms free to change sites]", "eV": {"HSE06-D3(BJ)": -0.72, "rev-vdW-DF2": -0.57, "RPBE": -0.14, "ωB97M-V": -0.73}}, {"quantity": "dimerisation energy of the product", "definition": "2 Al(NMe₂)₃ → (Al(NMe₂)₃)₂", "eV": {"r²SCAN+rVV10": -2.11, "HSE06-D3(BJ)": -2.09, "rev-vdW-DF2": -1.89, "RPBE": -0.83, "ωB97M-V": -2.14}, "agreement": "The 4 methods with dispersion agree on the sign, and span 0.25 eV, or 12% of r²SCAN+rVV10's value. RPBE, without dispersion, has the same sign as r²SCAN+rVV10."}, {"quantity": "energy to take up the last ligand from another reagent", "definition": "[the surface with 2 NMe₂ on its Al atom and 2 F fewer] + Ga(NMe₂)₃ → [the surface with 3 NMe₂ on its Al atom and 3 F fewer] + GaF(NMe₂)₂", "eV": {"r²SCAN+rVV10": 2.19, "HSE06-D3(BJ)": 2.04, "rev-vdW-DF2": 2.15, "RPBE": 1.85, "ωB97M-V": 2.2}, "agreement": "The 4 methods with dispersion agree on the sign, and span 0.16 eV, or 7% of r²SCAN+rVV10's value. RPBE, without dispersion, has the same sign as r²SCAN+rVV10."}, {"quantity": "energy of the whole removal from this site by that reagent", "definition": "[the starting surface] + 3 Ga(NMe₂)₃ → [the surface without its Al atom and 3 F] + Al(NMe₂)₃ + 3 GaF(NMe₂)₂", "eV": {"r²SCAN+rVV10": 6.54, "HSE06-D3(BJ)": 6.17, "rev-vdW-DF2": 5.53, "RPBE": 3.45, "ωB97M-V": 6.4}, "agreement": "The 4 methods with dispersion agree on the sign, and span 1.01 eV, or 15% of r²SCAN+rVV10's value. RPBE, without dispersion, has the same sign as r²SCAN+rVV10."}], "notes": ["With 2 NMe₂, 1 of the surface's own O has changed site. That state's energy includes this, on which the methods can differ much.", "In the search for the surface with 3 NMe₂ on its Al atom and 3 F fewer, the learned potential met a form 1.86 eV below the given one, in which a ligand was no longer bonded to the reacting atom, and which DFT didn't calculate. That form was passed over, so the state may be metastable.", "With 3 NMe₂, 1 of the surface's own O has changed site. That state's energy includes this, on which the methods can differ much.", "With 3 NMe₂, the Al atom has moved 4.8 Å from its place in the rebuilt surface, and is already partly removed.", "Around the vacancy, 1 of the surface's own O has changed site. That state's energy includes this, on which the methods can differ much.", "The energies of leaving and removal are to the vacancy at the atom's own site. Adding the energy of healing gives them once its neighbours have moved."], "states": {"about": "All of these are r²SCAN+rVV10's, unless a key names another method. An atom's number is its place in the cell, and a bonded neighbour is any atom within about 1.3 times the sum of the covalent radii. A slab's gap and edges are those of the whole thin slab at its k-points, surface states and underside included, so they aren't the material's own. Where a molecule has no bound empty level, its LUMO is a state of its box. The dipole is the whole cell's, and is positive where its positive end is on top. Numbers differ from state to state. Positions are those of the reacting atom, its ligands and their bonded neighbours, or of the atoms around a vacancy, with the vacuum along +z.", "each": [{"state": "the starting surface", "formula": "Al₃₆O₃₆F₃₆", "other_starts_relaxed_by_dft_lie_higher_by_eV": [0.05, 0.17, 0.21], "bonded_neighbours_Å": {"Al1": "F51 1.67, F59 1.93, F38 1.97, F57 2.10, O92 1.83, O83 1.92"}, "bonds_that_tie_it_to_the_surface_Å": {"Al1": [1.83, 1.92, 1.93, 1.97, 2.1]}, "bader_charges_e": {"Al1": 2.63}, "gap_eV": {"r²SCAN+rVV10": 4.72, "HSE06-D3(BJ)": 5.81}, "band_edges_from_the_vacuum_eV": {"r²SCAN+rVV10": {"highest_filled": -8.17, "lowest_empty": -3.46}, "HSE06-D3(BJ)": {"highest_filled": -9.03, "lowest_empty": -3.23}}, "dipole_e_Å": -0.18, "positions_Å": "Al1 8.30 4.44 13.32; F38 10.25 4.76 13.24; F51 8.59 3.05 14.20; F57 8.59 6.01 14.68; F59 6.50 4.71 13.95; O83 7.48 3.70 11.75; O92 8.21 5.95 12.31"}, {"state": "the surface with 2 NMe₂ on its Al atom and 2 F fewer", "formula": "Al₃₆C₄H₁₂N₂O₃₆F₃₄", "other_starts_relaxed_by_dft_lie_higher_by_eV": [0.0, 0.4, 0.4], "bonded_neighbours_Å": {"Al1": "O90 1.86, O81 1.96, F38 1.91, F57 1.91, N107 2.08, N116 2.21"}, "bonds_that_tie_it_to_the_surface_Å": {"Al1": [1.86, 1.91, 1.91, 1.96]}, "ligands'_bonds_to_metal_atoms_Å": ["NMe₂: N107–Al1 2.08, N107–Al30 1.99", "NMe₂: N116–Al1 2.21, N116–Al3 1.93"], "rise_from_its_starting_place_Å": 0.1, "bader_charges_e": {"Al1": 2.58, "N107": -1.49, "N116": -1.47, "sum over the ligands": -1.59}, "gap_eV": {"r²SCAN+rVV10": 4.63, "HSE06-D3(BJ)": 5.6}, "dipole_e_Å": 0.49}, {"state": "the surface with 3 NMe₂ on its Al atom and 3 F fewer", "formula": "Al₃₆C₆H₁₈N₃O₃₆F₃₃", "other_starts_relaxed_by_dft_lie_higher_by_eV": [0.18, 0.18, 0.3, 0.3, 0.38, 0.41], "bonded_neighbours_Å": {"Al1": "N115 1.77, N124 1.92, N106 1.98, O101 1.82"}, "bonds_that_tie_it_to_the_surface_Å": {"Al1": [1.82]}, "ligands'_bonds_to_metal_atoms_Å": ["NMe₂: N106–Al1 1.98, N106–Al3 1.94", "NMe₂: N115–Al1 1.77", "NMe₂: N124–Al1 1.92, N124–Al35 2.05"], "rise_from_its_starting_place_Å": 2.99, "bader_charges_e": {"Al1": 2.51, "N106": -1.56, "N115": -1.51, "N124": -1.53, "sum over the ligands": -2.4}, "gap_eV": {"r²SCAN+rVV10": 2.89, "HSE06-D3(BJ)": 3.84}, "band_edges_from_the_vacuum_eV": {"r²SCAN+rVV10": {"highest_filled": -4.97, "lowest_empty": -2.07}, "HSE06-D3(BJ)": {"highest_filled": -5.64, "lowest_empty": -1.8}}, "dipole_e_Å": 0.92, "positions_Å": "Al1 7.94 8.24 16.31; Al3 8.15 7.24 13.73; Al35 6.37 9.31 14.29; O101 8.19 8.96 14.66; N106 8.37 6.48 15.50; C107 9.72 6.19 16.07; C108 7.53 5.28 15.72; H109 10.42 6.98 15.81; H110 10.09 5.25 15.68; H111 9.64 6.13 17.16; H112 6.51 5.43 15.37; H113 7.49 5.03 16.79; H114 7.96 4.42 15.19; N115 8.78 8.66 17.82; C116 10.16 9.04 17.99; C117 8.12 8.43 19.09; H118 10.65 9.23 17.04; H119 10.24 9.96 18.59; H120 10.74 8.27 18.52; H121 7.10 8.07 18.96; H122 8.66 7.69 19.70; H123 8.07 9.36 19.69; N124 6.11 8.78 16.25; C125 5.02 7.83 16.51; C126 5.85 9.95 17.14; H127 5.12 6.92 15.90; H128 4.04 8.27 16.28; H129 5.01 7.51 17.56; H130 6.70 10.63 17.15; H131 5.67 9.61 18.16; H132 4.96 10.49 16.80"}, {"state": "HNMe₂", "formula": "C₂H₇N", "bonded_neighbours_Å": {"H1": "N2 1.01"}, "bader_charges_e": {"H1": 0.34, "N2": -1.03}}, {"state": "HF", "formula": "HF", "bonded_neighbours_Å": {"H1": "F2 0.92"}, "bader_charges_e": {"H1": 0.72, "F2": -0.72}}, {"state": "the surface without its Al atom and 3 F", "formula": "Al₃₅O₃₆F₃₃", "other_starts_relaxed_by_dft_lie_higher_by_eV": [0.07, 0.2, 0.29, 0.48], "bonded_neighbours_Å": {"F53": "Al2 1.87, Al7 2.02, Al22 2.11", "F55": "Al20 1.65", "O79": "Al6 1.68, Al22 1.73", "F37": "Al30 1.81, Al2 2.04", "Al22": "O79 1.73, O78 1.76, O81 1.82, O70 1.88, F53 2.11", "Al2": "O77 1.79, O100 1.83, O98 1.85, F53 1.87, F37 2.04", "Al30": "O94 1.76, O83 1.76, F37 1.81, F41 1.97, F54 2.11", "Al7": "O77 1.74, O97 1.76, O70 1.77, O83 1.82, F53 2.02"}, "gap_eV": {"r²SCAN+rVV10": 4.29, "HSE06-D3(BJ)": 5.41}, "dipole_e_Å": -0.19, "positions_Å": "Al2 20.20 7.27 13.61; Al7 21.09 7.03 10.95; Al22 18.78 5.18 10.91; Al30 23.31 5.81 12.74; F37 21.96 6.26 13.87; F53 20.14 5.91 12.34; F55 18.23 4.63 14.16; O79 19.24 3.65 11.57"}, {"state": "Al(NMe₂)₃", "formula": "AlC₆H₁₈N₃", "bonded_neighbours_Å": {"Al1": "N11 1.78, N2 1.78, N20 1.78"}, "bader_charges_e": {"Al1": 2.46, "N2": -1.51, "N11": -1.51, "N20": -1.51}, "homo_lumo_gap_eV": {"r²SCAN+rVV10": 4.44, "HSE06-D3(BJ)": 4.93}, "positions_Å": "Al1 9.42 9.29 8.79; N2 8.18 8.22 9.48; C3 6.86 8.66 9.86; C4 8.38 6.81 9.74; H5 6.66 8.48 10.93; H6 6.08 8.13 9.30; H7 6.73 9.73 9.68; H8 7.65 6.20 9.20; H9 8.27 6.58 10.81; H10 9.38 6.50 9.43; N11 8.94 10.73 7.86; C12 9.74 11.92 7.73; C13 7.69 10.84 7.14; H14 10.67 11.83 8.30; H15 9.21 12.81 8.11; H16 10.01 12.13 6.69; H17 7.10 9.93 7.23; H18 7.07 11.67 7.52; H19 7.86 11.03 6.07; N20 11.15 8.92 9.02; C21 12.19 9.33 8.11; C22 11.67 8.19 10.15; H23 12.75 8.46 7.72; H24 12.93 9.99 8.59; H25 11.77 9.86 7.25; H26 12.40 8.78 10.71; H27 12.18 7.26 9.83; H28 10.87 7.91 10.84"}, {"state": "AlF₃", "formula": "AlF₃", "bonded_neighbours_Å": {"Al1": "F4 1.63, F3 1.63, F2 1.63"}, "bader_charges_e": {"Al1": 2.6, "F4": -0.87}}, {"state": "the surface without its Al atom and 3 F, with its other metal atoms free to change sites", "formula": "Al₃₅O₃₆F₃₃", "other_starts_relaxed_by_dft_lie_higher_by_eV": [0.17, 0.2, 0.35, 0.63, 0.95, 1.04], "bonded_neighbours_Å": {"Al34": "F50 1.65, O79 1.75, O88 1.78, O98 1.83", "F50": "Al34 1.65", "O88": "Al34 1.78, Al7 1.92, Al2 2.00, Al22 2.03", "O79": "Al34 1.75, Al6 1.76, Al22 1.91", "Al2": "O77 1.76, O98 1.86, O88 2.00, F54 1.80, F37 1.88", "F37": "Al30 1.85, Al2 1.88", "Al20": "F40 1.66, O81 1.78, O86 1.79, O98 1.84", "Al30": "O83 1.74, O94 1.74, F37 1.85, F41 1.93, F55 2.10"}, "gap_eV": {"r²SCAN+rVV10": 4.68, "HSE06-D3(BJ)": 5.76}, "dipole_e_Å": -0.18}, {"state": "(Al(NMe₂)₃)₂", "formula": "Al₂C₁₂H₃₆N₆", "other_starts_relaxed_by_dft_lie_higher_by_eV": [0.15], "bonded_neighbours_Å": {"Al1": "N11 1.80, N20 1.80, N48 1.96, N2 1.96", "Al29": "N30 1.81, N39 1.81, N2 1.97, N48 1.98"}, "bader_charges_e": {"Al1": 2.5, "Al29": 2.5, "N48": -1.54}}, {"state": "Ga(NMe₂)₃", "formula": "GaC₆H₁₈N₃", "bonded_neighbours_Å": {"Ga1": "N11 1.81, N20 1.81, N2 1.81"}, "bader_charges_e": {"Ga1": 1.65, "N20": -1.27}}, {"state": "GaF(NMe₂)₂", "formula": "GaC₄H₁₂N₂F", "bonded_neighbours_Å": {"Ga1": "F2 1.76, N3 1.79, N12 1.79"}, "bader_charges_e": {"Ga1": 1.75, "F2": -0.75, "N12": -1.28}}]}, "run_times": ["r²SCAN+rVV10 relaxation in our DFT code, with the learned potential PET-MAD choosing the steps, 33 runs (104 to 132 atoms): 40 to 580 s each on 16 vCPUs (AMD EPYC, AMD EPYC 9755, Intel Xeon, Intel Xeon 6975P-C, Intel Xeon Platinum 8375C).", "r²SCAN+rVV10 single point in our DFT code, with a search for lower electronic states, 33 runs (104 to 132 atoms): 45 to 461 s each on 16 vCPUs (AMD EPYC, AMD EPYC 9755, Intel Xeon, Intel Xeon Platinum 8259CL).", "search for low forms with the learned potential PET-MAD and D3(BJ), 15 runs (104 to 132 atoms): 747 to 5,093 s each on 16 vCPUs (AMD EPYC, Intel Xeon).", "search for low forms with the learned potential PET-MAD and D3(BJ) (108 atoms): 3,454 s on 32 vCPUs (AMD EPYC).", "rev-vdW-DF2 single point in our DFT code, with a search for lower electronic states, 5 runs (104 to 132 atoms): 70 to 98 s each on 16 vCPUs (AMD EPYC, AMD EPYC 9755).", "RPBE single point in our DFT code, with a search for lower electronic states, 5 runs (104 to 132 atoms): 40 to 67 s each on 16 vCPUs (AMD EPYC, AMD EPYC 9755).", "HSE06-D3(BJ) single point in our DFT code, with a search for lower electronic states, 4 runs (104 to 132 atoms): 12 to 19 s each on one H100.", "ωB97M-V single point in our DFT code, with a search for lower electronic states, 4 runs (104 to 132 atoms): 28 to 40 s each on one H100.", "HSE06-D3(BJ) single point in our DFT code, with a search for lower electronic states (124 atoms): 478 s on 16 vCPUs (Intel Xeon).", "ωB97M-V single point in our DFT code, with a search for lower electronic states (124 atoms): 1,182 s on 16 vCPUs (Intel Xeon).", "search for a molecule's low forms with the learned potential OrbMol-v2, 7 runs (2 to 55 atoms): 16 to 375 s each on 8 vCPUs (AMD EPYC, Intel Xeon).", "r²SCAN+rVV10 relaxation of a molecule in our DFT code, with the learned potential OrbMol-v2 choosing the steps, 8 runs (2 to 56 atoms): 12 to 171 s each on 16 vCPUs (AMD EPYC, Intel Xeon).", "r²SCAN+rVV10 single point of a molecule in our DFT code, with a search for lower electronic states, 3 runs (2 to 10 atoms): 29 to 39 s each on 8 vCPUs (AMD EPYC).", "rev-vdW-DF2 single point of a molecule in our DFT code, with a search for lower electronic states, 3 runs (2 to 10 atoms): 18 to 26 s each on 8 vCPUs (AMD EPYC).", "RPBE single point of a molecule in our DFT code, with a search for lower electronic states, 3 runs (2 to 10 atoms): 9 to 13 s each on 8 vCPUs (AMD EPYC).", "HSE06-D3(BJ) single point of a molecule in our DFT code, with a search for lower electronic states, 3 runs (2 to 10 atoms): 19 to 29 s each on 8 vCPUs (AMD EPYC).", "ωB97M-V single point of a molecule in our DFT code, with a search for lower electronic states, 3 runs (2 to 10 atoms): 63 to 83 s each on 8 vCPUs (AMD EPYC).", "r²SCAN+rVV10 single point of a molecule in our DFT code, with a search for lower electronic states, 5 runs (20 to 56 atoms): 36 to 66 s each on 16 vCPUs (AMD EPYC).", "rev-vdW-DF2 single point of a molecule in our DFT code, with a search for lower electronic states, 4 runs (20 to 56 atoms): 24 to 46 s each on 16 vCPUs (AMD EPYC).", "RPBE single point of a molecule in our DFT code, with a search for lower electronic states, 4 runs (20 to 56 atoms): 14 to 21 s each on 16 vCPUs (AMD EPYC).", "HSE06-D3(BJ) single point of a molecule in our DFT code, with a search for lower electronic states, 3 runs (20 to 28 atoms): 13 to 15 s each on one H200.", "ωB97M-V single point of a molecule in our DFT code, with a search for lower electronic states, 3 runs (20 to 28 atoms): 16 to 29 s each on one H200.", "HSE06-D3(BJ) single point of a molecule in our DFT code, with a search for lower electronic states (56 atoms): 274 s on 16 vCPUs (AMD EPYC).", "a run of our DFT code that needed more memory (56 atoms): 200 s on 16 vCPUs (Intel Xeon).", "ωB97M-V single point of a molecule in our DFT code, with a search for lower electronic states (56 atoms): 205 s on 32 vCPUs (Intel Xeon)."]}